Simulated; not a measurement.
{"formula": "Zn", "space_group": "P6_3/mmc", "property": "relaxed structure and ground state", "method": {"name": "r²SCAN+rVV10", "program": "dft", "in_general": "The crystal is relaxed with density functional theory in a plane-wave PAW code, using r²SCAN+rVV10, with spin. That is r²SCAN, a meta-GGA functional, with the nonlocal rVV10 term for dispersion forces. DFT starts from a learned potential's guess (PET-MAD or PET-OMat) where that lies near the starting structure, and from the starting structure too where the guess goes far. A few collinear magnetic orders are tried wherever a moment survives, and the relaxation keeps the starting symmetry unless such an order lowers it. All this is at 0 K, for perfectly ordered crystals, without zero-point energy, spin–orbit coupling or a Hubbard U."}, "values": {"volume_Å3_per_atom": 14.08, "density_g_per_cm3": 7.71, "formation_energy_eV_per_atom": -0.001, "cohesive_energy_eV_per_atom": 1.68, "band_gap_eV": 0.0, "magnetic_order": "none"}, "structure": {"cell": {"a": 2.616, "c": 4.75}, "sites": [["Zn", "2c", "1/3", "2/3", 0.25]], "relaxed_in": "r²SCAN+rVV10", "starting_structure": "a measured one from the Crystallography Open Database", "before_relaxation": {"space_group": "P6_3/mmc", "cell": {"a": 2.665, "c": 4.947}, "sites": [["Zn", "2c", "1/3", "2/3", 0.25]]}}, "measured": ["Measured at an unlisted temperature: a = 2.665 Å and c = 4.947 Å (Wyckoff, Crystal Structures, volume 1, 1963; COD 9008522). The relaxed volume is 7.5% smaller."], "notes_on_the_results": {"notes": ["Relaxed Zn: space group P6_3/mmc, 2 atoms in the primitive cell, 14.08 Å³ per atom, 7.71 g/cm³", "Neighbours: Zn has 12 Zn (6 at 2.62 and 6 at 2.81 Å) [anticuboctahedron].", "DFT ends in this structure both from the starting structure and from a learned potential's guess.", "Formation energy: −0.001 eV per atom, from hcp Zn (space group P6_3/mmc).", "Magnetism: no moments. No lower state came from starting with parallel spins.", "Band gap (r²SCAN+rVV10): none, so it is a metal. The density of states at the Fermi level, averaged over about 0.1 eV, is 0.18 per eV per atom."]}, "run_times": {"this_calculation": ["r²SCAN+rVV10 single point, 4 runs (2 atoms): from 1 s (2,304 k-points, light settings) to 4 s (2,304 k-points, spin-polarised, light settings) on 4 vCPUs (AMD EPYC), summing to 11 s.", "r²SCAN+rVV10 relaxation, 5 runs (2 atoms): from 3 s (1,568 k-points, 2 steps) to 20 s (3,610 k-points, 10 steps) on 4 vCPUs (AMD EPYC), summing to 61 s.", "r²SCAN+rVV10 single point with band energies (2 atoms, 2,025 k-points, bands at 540 k-points): 3 s on 4 vCPUs (AMD EPYC).", "Together these used 5.0 vCPU-minutes."]}}